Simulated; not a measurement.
{"formula": "Y(CN2)F", "space_group": "P2_1/m", "property": "point defect", "of": {"defect": "interstitial H"}, "method": {"name": "DD-RSH-CAM supercell at one k-point, with the atoms held where r²SCAN left them after a search in PBEsol, and corrected for its size", "program": "VASP 6.6.1, with our DFT code for the band gap and the permittivities, and pydefect 0.10.1 for the correction", "known_error": "Hydrogen's levels were 0.13 eV from measured ones on average in eight semiconductors, though in wide gaps it came out deep where a shallow state is also seen."}, "notes": ["Charges from +1 to −1 were calculated, in a supercell of 80 atoms whose images lie 10.5 Å apart. There, at one mean-value k-point, away from Γ, VASP relaxed eleven defect structures with PBEsol, and then, with r²SCAN, the best at each charge that the defect held. A relaxation stops, often at its first step in the second functional, once it is predicted to gain under 4 meV more in the first or 8 meV in the second, and that gain is counted. One that runs out of steps may have up to 50 meV left. The size correction (after Kumagai and Oba) uses a static permittivity of 8.2 to 13.9 by axis.", "Only its likeliest places were calculated, so a lower one may have been missed. Only the nearest neighbours are listed, so longer bonds may be left out.", "In our tests on seven alkali halides, DD-RSH-CAM's gap was within 0.45 eV of the measured one in five, and 0.8 and 1.3 eV too wide in the two fluorides. So this gap may be too wide, and levels may lie nearer one edge or both than is given.", "The remaining notes are on the crystal's structure and ground state.", "The gap in r²SCAN is typically 20 to 30% too narrow, by our tests."], "caution": "Some of these results are doubtful; see the notes after them.", "values": {"host_band_gap_eV": 5.74, "stable_charges": [1, -1], "transition_levels": [{"charges": "+1/-1", "above_valence_band_eV": 3.55, "below_conduction_band_eV": 2.19}]}, "structure": {"cell": {"a": 5.421, "b": 3.504, "c": 6.452, "beta": 97.38}, "sites": [["Y", "2e", 0.1443, 0.25, 0.2687], ["C", "2e", 0.3517, 0.25, 0.8318], ["N", "2e", 0.1381, 0.25, 0.8803], ["N", "2e", 0.5595, 0.25, 0.7831], ["F", "2e", 0.8346, 0.25, 0.4867]], "relaxed_in": "r²SCAN", "starting_structure": "a calculated one from the Alexandria database"}, "ground_state": {"method": "r²SCAN", "program": "our DFT code", "energy_above_hull_meV_per_atom": 12, "magnetic_order": "none"}, "notes_on_the_results": {"notes": ["VASP then ran DD-RSH-CAM on three of the defect's structures and on the perfect cell, with the atoms held. Those are the states that were stable in r²SCAN or might become so, and the hybrid hasn't tested any other charge. The valence-band top is the perfect cell's highest level, moved by r²SCAN's step from its k-point to the true top, and the gap of 5.7 eV is DD-RSH-CAM's by our DFT code. DD-RSH-CAM's share of exact exchange falls from 100% at short range to 26% at long range, which is the inverse of the crystal's electronic permittivity, and is half way between at 0.3 Å.", "As the Fermi level rises through the gap, the defect's charge goes from +1 to −1. (+1/−1) lies 3.55 eV above the valence-band top and 2.19 eV below the conduction-band bottom. It takes more than one electron at once (negative U), and there the charge 0 lies 0.43 eV higher.", "Counting from the valence-band top, the study from r²SCAN's energies, in HSE06's gap of 4.6 eV, has (+1/−1) at 2.75 eV. That puts (+1/−1) 1.81 eV below HSE06's conduction-band bottom.", "At a charge of +1, it has 1 N at 1.03 Å. At a charge of −1, it has 1 C at 1.11 Å.", "At a charge of +1, DD-RSH-CAM leaves a force of 1.1 eV/Å, net of any in the perfect cell, on an atom, so that state might gain up to some tenths of an eV by relaxing."]}, "run_times": {"this_property": ["Our DFT code, r²SCAN DFPT permittivity and Born charges with their ground state (10 atoms, 80 k-points, further k-points of its own for the field's response): 7 s on 16 vCPUs (AMD EPYC).", "Our DFT code, RPA@r²SCAN dielectric matrix at one q-point with its ground state (10 atoms, 4 k-points, 1,091 empty bands, 150 eV screening cutoff): 18 s on 16 vCPUs (Intel Xeon).", "Our DFT code, DD-RSH-CAM single point (10 atoms, 48 k-points): 28 s on 16 vCPUs (Intel Xeon).", "Our DFT code, DD-RSH-CAM's screened stand-in single point with band energies (10 atoms, 48 k-points, bands at 1 k-point): 16 s on 16 vCPUs (AMD EPYC).", "Our DFT code, r²SCAN single point (10 atoms, 80 k-points): 6 s on 4 vCPUs (Intel Xeon).", "Our DFT code, HSE06 single point with band energies (10 atoms, 48 k-points, bands at 1 k-point): 19 s on 16 vCPUs (AMD EPYC).", "Our DFT code, r²SCAN single point with band energies (10 atoms, 160 k-points, bands at 4 k-points): 9 s on 4 vCPUs (Intel Xeon).", "Our DFT code, r²SCAN DFPT Γ-point phonons, permittivity and Born charges with their ground state (10 atoms, 80 k-points, further k-points of its own for the field's response): 14 s on 16 vCPUs (AMD EPYC).", "pydefect, finite-size charge corrections, 15 runs: 2 to 4 s each on 4 vCPUs, summing to 38 s.", "Its runs, timed or not, include those on the perfect crystal, and the semilocal search for the defect's structures."]}}